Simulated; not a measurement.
{"formula": "Mg3Ti2O7", "space_group": "Cmc2_1", "property": "band gap under pressure", "method": {"name": "r²SCAN, from cells of slightly less and more volume with the shape and atoms relaxed, at 0 K", "program": "dft", "known_error": "In our tests of r²SCAN on nine mostly stiff crystals without moments, the gap's dE/d ln V was on average 1.0 eV from the measured one and its dE/dP 7 meV per GPa, though a soft crystal's error per GPa can be many times that."}, "notes": ["The remaining notes are on the crystal's structure and ground state.", "In a wide-gap oxide of Ti, V, Nb, Ta, Mo or W, the gap in r²SCAN is typically 0 to 15% below the measured edge of absorption, by our tests."], "caution": "Some of these results are doubtful; see the notes after them.", "values": {"gap_slope_with_pressure_meV_per_GPa": null, "gap_slope_with_log_volume_eV": null, "least_direct_gap_slope_with_log_volume_eV": null, "hydrostatic_bulk_modulus_GPa": 170}, "structure": {"cell": {"a": 17.729, "b": 5.131, "c": 5.316}, "sites": [["Mg", "4a", 0, 0.2411, 0], ["Mg", "8b", 0.1945, 0.2566, 0.1171], ["Ti", "8b", 0.1061, 0.2579, 0.5587], ["O", "4a", 0, 0.1358, 0.6073], ["O", "8b", 0.0798, 0.422, 0.2179], ["O", "8b", 0.1324, 0.0626, 0.8476], ["O", "8b", 0.2062, 0.3721, 0.4913]], "relaxed_in": "r²SCAN", "starting_structure": "a calculated one from the Alexandria database"}, "ground_state": {"method": "r²SCAN", "program": "dft", "energy_above_hull_meV_per_atom": 72, "band_gap_eV": 3.35, "magnetic_order": "none"}, "notes_on_the_results": {"notes": ["With 2% less and more volume (steps of 0.02 in ln V), and the shape and atoms relaxed, the pressure changes by +3.57 and −3.23 GPa, which is a bulk modulus of 170 GPa. Each 1% of volume changes a by 0.33%, b by 0.38% and c by 0.29%.", "The r²SCAN gap changes by −25 meV when squeezed and by +34 meV when stretched. Those make no single slope. The squeezed side alone gives a dE/d ln V of 1.27 eV and the stretched side 1.72, and neither counts as a result.", "The least direct gap changes by −32 meV when squeezed and by +43 meV when stretched. Those make no single slope. The squeezed side alone gives a dE/d ln V of 1.62 eV and the stretched side 2.16, and neither counts as a result."]}, "run_times": {"this_property": ["r²SCAN relaxation in a fixed cell, 6 runs (24 atoms, 200 k-points): from 16 s (1 step) to 46 s (6 steps) on 16 vCPUs (AMD EPYC), summing to 3.4 min.", "r²SCAN single point with band energies, 3 runs (24 atoms, 36 k-points): from 8 s (bands at 34 k-points) to 10 s (bands at 35 k-points) on 16 vCPUs (AMD EPYC), summing to 28 s.", "Together these used 62 vCPU-minutes."]}}